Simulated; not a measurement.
{"material": "Pt(111) on NaTaO₃(120) (orthorhombic perovskite structure)", "family": "metal films on oxides and halides", "design": {"metal": "Pt(111)", "substrate": "NaTaO3(120)"}, "interface": "Pt(111) on NaTaO₃(120) (orthorhombic perovskite structure)", "metal_structure": "fcc", "model": "A clean film on a clean face, at 0 K. It is strained to a common cell with at least six of its atoms to a layer, and never to a smaller one or a multiple of that, even where the two lattices match, so it usually meets the face at many different sites. The work of adhesion is the work to part them, or twice the metal's surface energy if that is less. The contact angle follows from it by the Young–Dupré equation.", "method": "r²SCAN+rVV10 with PAW at 450 eV, in the DFT code. The learned potential PET-MAD searched for the face's reconstruction and the film's placing, and DFT relaxed the lowest that it found, with the ceramic's lower half held and the film's outer layers rigid. There is no dipole correction. Each material's crystal and surface energy, and an insulator's band edges, were calculated once beforehand, and aren't among this design's timed runs.", "check_against_measurements": {"summary": "The work of adhesion was compared with published wetting, mostly read at second hand (Harding 1970, Ogino 1973, Li 1992, Gladkikh 2015, and others). Nearly all is of liquid drops, whose works were divided by 0.78, the median ratio of the liquids' measured tensions to the calculated surface energies. On 46 pairs, changes were 0.73 J/m² off, against 0.84 for predicting none, but changes of substrate alone were no better than predicting none, and Fe, Co and Ni on silica came out about 1 J/m² too low. So the least change is supported only for a change of metal. A single contact angle, fitted to all pairs, does better, at 0.60. Pairs that reacted in the laboratory were left out, though some are allowed here, such as Ti on MgO. The angle was not scored, and the height and the barrier are unchecked. Three pairs that were found later, on Y₂O₃ and BaTiO₃, were missed by 0.4 to 0.6 J/m², and leave those figures nearly as they are. Only 16 of the listed crystals were compared, so the rest are unchecked, as are films of Sb, Bi and compounds.", "properties": {"work of adhesion": {"bar": "missed, with an error in a change of 0.73 J/m² where at most 0.45 was allowed, and 73% of signs right where 80% were needed", "least_change_taken_as_resolved": "0.8 J/m²"}}, "failed": {"a work of adhesion's change between two substrates": "an error in a change of 0.68 J/m², against a bar of 0.45 and 0.60 for predicting no change"}}, "known_limit": "The work to part is the strained film's, while the metal's surface energy is the unstrained one. The contact angle, the cap on the work of adhesion and any interface energy therefore mix the two, and may be biased where the strain changes the film's area by over 5%, as it does in this cell. The size of that bias wasn't calculated.", "warnings": ["There is no Hubbard U, and no spin unless the metal is a magnet, so electrons that pass to the oxide's cations are poorly described."], "work_of_adhesion_J_per_m2": 0.88, "work_to_part_J_per_m2": 0.88, "work_to_part_before_sides_relax_J_per_m2": 1.9, "work_to_part_by_PET_MAD_J_per_m2": 0.4, "given_back_as_sides_relax_J_per_m2": {"film": 0.11, "ceramic": 0.92}, "contact_angle_degrees": 125, "metal_surface_energy_J_per_m2": 2.1, "ceramic_surface_energy_mean_of_both_faces_J_per_m2": 1.39, "first_layer_above_highest_ceramic_atom_angstrom": 1.87, "first_layer_to_nearest_ceramic_atom": {"Pt–O": {"least_angstrom": 2.02, "mean_angstrom": 2.85, "film_atoms": 12, "film_atoms_near_the_least": 4, "near_means_within_angstrom": 0.35}, "Pt–Na": {"least_angstrom": 2.82, "mean_angstrom": 3.49, "film_atoms": 12, "film_atoms_near_the_least": 3, "near_means_within_angstrom": 0.35}, "Pt–Ta": {"least_angstrom": 2.71, "mean_angstrom": 3.48, "film_atoms": 12, "film_atoms_near_the_least": 3, "near_means_within_angstrom": 0.35}}, "in_the_top_angstrom_of_a_cell_of_the_bare_face": "2 O and 2 Na", "area_angstrom2": 73.1, "film_principal_strains": [-0.0211, -0.067], "angle_as_laid_between_film_shortest_in_plane_bond_and_face_shortest_repeat_degrees": 0.0, "k_mesh": [5, 2, 1], "electron_barrier_with_HSE06_edges_eV": 1.18, "ceramic_HSE06_gap_on_its_mesh_eV": 4.28, "barrier_range_over_the_middle_atoms_eV": 0.77, "barrier_definition": "The bulk's HSE06 conduction edge, lined up on the electrostatic potential at the slab's middle atoms, less the slab's r²SCAN+rVV10 Fermi level. The range is the span of those atoms' line-ups. That span is between single sites of a thin, relaxed slab, and isn't the mean's error. In 173 test designs the innermost atoms alone moved the mean by at most about 0.25 eV.", "bulk_HSE06_and_r2SCAN_edges_seconds_on_16_CPUs": 293, "crystals": ["NaTaO₃ is indexed in Pnma, with a = 5.504 Å, b = 7.742 Å, c = 5.435 Å, as DFT relaxed it. It started from the Crystallography Open Database's entry 2310716, which PET-MAD relaxed first."], "structure_relaxed_by_PET_MAD": {"cell_angstrom": [[0.0, 5.435, 0.0], [-13.458, 0.0, 0.0], [0.0, 0.0, 29.921]], "elements": ["O", "O", "Na", "O", "Ta", "Ta", "O", "Na", "O", "O", "O", "O", "Na", "O", "Ta", "Ta", "O", "Na", "O", "O", "O", "O", "Na", "O", "Ta", "Ta", "O", "Na", "O", "O", "O", "O", "Na", "O", "Ta", "Ta", "O", "Na", "O", "O", "O", "O", "Na", "O", "Ta", "Ta", "O", "Na", "O", "O", "O", "O", "Na", "O", "Ta", "Ta", "O", "Na", "O", "O", "Pt", "Pt", "Pt", "Pt", "Pt", "Pt", "Pt", "Pt", "Pt", "Pt", "Pt", "Pt", "Pt", "Pt", "Pt", "Pt", "Pt", "Pt", "Pt", "Pt", "Pt", "Pt", "Pt", "Pt", "Pt", "Pt", "Pt", "Pt", "Pt", "Pt", "Pt", "Pt", "Pt", "Pt", "Pt", "Pt", "Pt", "Pt", "Pt", "Pt", "Pt", "Pt", "Pt", "Pt", "Pt", "Pt", "Pt", "Pt"], "positions_angstrom": [[-0.742, 2.778, 5.554], [-7.505, 2.394, 5.5], [-2.934, 2.764, 6.199], [-9.87, 4.863, 6.743], [-6.6, 2.755, 6.979], [-13.196, 2.761, 7.012], [-3.122, 0.544, 6.775], [-9.676, 2.643, 6.118], [-5.266, 4.085, 6.868], [-11.685, 1.618, 7.057], [-12.685, 4.512, 7.476], [-5.806, 1.216, 7.7], [-1.227, 0.015, 8.257], [-7.878, 3.179, 8.258], [-4.254, 5.406, 8.034], [-10.954, 5.404, 8.044], [-0.876, 2.278, 8.396], [-7.748, 0.028, 8.475], [-3.192, 3.898, 8.657], [-9.702, 1.158, 8.953], [-10.445, 3.878, 9.247], [-3.39, 1.219, 9.373], [-12.334, 2.703, 10.043], [-5.603, 4.974, 9.793], [-2.276, 2.718, 9.986], [-9.039, 2.717, 9.982], [-12.241, 0.422, 9.888], [-5.39, 2.648, 10.107], [-1.087, 4.294, 10.298], [-7.465, 1.576, 10.545], [-8.15, 4.306, 10.803], [-1.085, 1.609, 11.017], [-10.238, 5.398, 11.319], [-3.422, 3.123, 11.422], [-13.361, 0.016, 11.341], [-6.614, 5.402, 11.336], [-10.005, 2.338, 11.532], [-3.256, 5.424, 11.344], [-12.353, 3.921, 12.02], [-5.188, 1.125, 12.16], [-5.915, 3.845, 12.407], [-12.326, 1.173, 12.622], [-7.939, 2.729, 13.06], [-1.372, 5.134, 12.86], [-11.288, 2.69, 13.273], [-4.543, 2.667, 13.192], [-7.706, 0.44, 13.133], [-0.847, 2.852, 13.183], [-10.142, 4.379, 13.525], [-2.797, 1.836, 13.769], [-3.789, 4.381, 13.993], [-9.953, 1.644, 14.238], [-5.835, 5.288, 14.514], [-12.363, 3.021, 14.685], [-8.933, -0.013, 14.488], [-2.381, 0.098, 14.399], [-5.364, 2.174, 14.765], [-12.244, -0.045, 14.644], [-7.786, 3.974, 15.017], [-0.858, -0.45, 15.342], [-5.438, -0.424, 17.338], [-5.452, 2.281, 16.882], [-7.709, 0.919, 16.997], [-9.951, -0.449, 17.084], [-7.689, 3.645, 17.024], [-9.919, 2.254, 17.284], [-12.148, 0.895, 17.415], [-14.422, -0.468, 17.358], [-12.166, 3.575, 17.308], [-14.432, 2.231, 17.356], [-3.201, 0.888, 17.037], [-3.214, 3.595, 17.279], [-4.269, -1.095, 19.757], [-4.268, 1.624, 19.666], [-6.506, 0.273, 19.728], [-8.703, -1.113, 19.647], [-6.483, 2.96, 19.331], [-8.718, 1.619, 19.702], [-10.946, 0.257, 19.771], [-13.226, -1.077, 19.721], [-10.963, 2.99, 19.744], [-13.23, 1.637, 19.796], [-15.48, 0.27, 19.72], [-15.489, 2.986, 19.765], [-3.044, -1.61, 22.154], [-3.044, 1.108, 22.154], [-5.287, -0.251, 22.154], [-7.53, -1.61, 22.154], [-5.287, 2.466, 22.154], [-7.53, 1.108, 22.154], [-9.773, -0.251, 22.154], [-12.016, -1.61, 22.154], [-9.773, 2.466, 22.154], [-12.016, 1.108, 22.154], [-14.259, -0.251, 22.154], [-14.259, 2.466, 22.154], [-6.035, -1.61, 24.421], [-6.035, 1.108, 24.421], [-8.278, -0.251, 24.421], [-10.521, -1.61, 24.421], [-8.278, 2.466, 24.421], [-10.521, 1.108, 24.421], [-12.764, -0.251, 24.421], [-15.007, -1.61, 24.421], [-12.764, 2.466, 24.421], [-15.007, 1.108, 24.421], [-3.792, -0.251, 24.421], [-3.792, 2.466, 24.421]]}, "structure_relaxed_by_DFT": {"cell_angstrom": [[0.0, 5.435, 0.0], [-13.458, 0.0, 0.0], [0.0, 0.0, 29.921]], "elements": ["O", "O", "Na", "O", "Ta", "Ta", "O", "Na", "O", "O", "O", "O", "Na", "O", "Ta", "Ta", "O", "Na", "O", "O", "O", "O", "Na", "O", "Ta", "Ta", "O", "Na", "O", "O", "O", "O", "Na", "O", "Ta", "Ta", "O", "Na", "O", "O", "O", "O", "Na", "O", "Ta", "Ta", "O", "Na", "O", "O", "O", "O", "Na", "O", "Ta", "Ta", "O", "Na", "O", "O", "Pt", "Pt", "Pt", "Pt", "Pt", "Pt", "Pt", "Pt", "Pt", "Pt", "Pt", "Pt", "Pt", "Pt", "Pt", "Pt", "Pt", "Pt", "Pt", "Pt", "Pt", "Pt", "Pt", "Pt", "Pt", "Pt", "Pt", "Pt", "Pt", "Pt", "Pt", "Pt", "Pt", "Pt", "Pt", "Pt", "Pt", "Pt", "Pt", "Pt", "Pt", "Pt", "Pt", "Pt", "Pt", "Pt", "Pt", "Pt"], "positions_angstrom": [[-0.742, 2.778, 5.554], [-7.505, 2.394, 5.5], [-2.934, 2.764, 6.199], [-9.87, 4.863, 6.743], [-6.6, 2.755, 6.979], [-13.196, 2.761, 7.012], [-3.122, 0.544, 6.775], [-9.676, 2.643, 6.118], [-5.266, 4.085, 6.868], [-11.685, 1.618, 7.057], [-12.685, 4.512, 7.476], [-5.806, 1.216, 7.7], [-1.227, 0.015, 8.257], [-7.878, 3.179, 8.258], [-4.254, 5.406, 8.034], [-10.954, 5.404, 8.044], [-0.876, 2.278, 8.396], [-7.748, 0.028, 8.475], [-3.192, 3.898, 8.657], [-9.702, 1.158, 8.953], [-10.445, 3.878, 9.247], [-3.39, 1.219, 9.373], [-12.334, 2.703, 10.043], [-5.603, 4.974, 9.793], [-2.276, 2.718, 9.986], [-9.039, 2.717, 9.982], [-12.241, 0.422, 9.888], [-5.39, 2.648, 10.107], [-1.087, 4.294, 10.298], [-7.465, 1.576, 10.545], [-8.164, 4.306, 10.792], [-1.065, 1.634, 11.004], [-10.252, 5.394, 11.308], [-3.429, 3.132, 11.406], [-13.381, 0.022, 11.337], [-6.612, 5.394, 11.328], [-10.018, 2.335, 11.536], [-3.268, 5.419, 11.333], [-12.358, 3.955, 12.069], [-5.183, 1.12, 12.13], [-5.922, 3.832, 12.372], [-12.355, 1.226, 12.626], [-7.926, 2.694, 12.976], [-1.394, 5.161, 12.79], [-11.245, 2.682, 13.266], [-4.537, 2.662, 13.161], [-7.67, 0.436, 13.117], [-0.834, 2.89, 13.215], [-10.102, 4.36, 13.476], [-2.794, 1.835, 13.727], [-3.8, 4.4, 13.916], [-9.943, 1.595, 14.201], [-5.822, 5.309, 14.412], [-12.223, 3.049, 14.773], [-8.877, -0.065, 14.478], [-2.394, 0.09, 14.371], [-5.36, 2.186, 14.729], [-12.224, -0.082, 14.493], [-7.76, 3.88, 14.903], [-0.833, -0.608, 15.156], [-5.393, -0.552, 17.17], [-5.387, 2.145, 16.867], [-7.656, 0.798, 16.887], [-9.917, -0.576, 16.974], [-7.639, 3.525, 16.919], [-9.873, 2.129, 17.066], [-12.12, 0.778, 17.208], [-14.377, -0.588, 17.177], [-12.124, 3.439, 17.001], [-14.389, 2.117, 17.14], [-3.154, 0.775, 16.875], [-3.166, 3.488, 17.068], [-4.286, -1.165, 19.559], [-4.304, 1.557, 19.445], [-6.539, 0.209, 19.516], [-8.744, -1.174, 19.492], [-6.53, 2.914, 19.289], [-8.762, 1.553, 19.504], [-10.983, 0.181, 19.569], [-13.248, -1.166, 19.5], [-11.013, 2.921, 19.478], [-13.257, 1.551, 19.57], [-15.509, 0.196, 19.527], [-15.512, 2.906, 19.537], [-3.09, -1.652, 21.931], [-3.09, 1.066, 21.931], [-5.333, -0.293, 21.931], [-7.576, -1.652, 21.931], [-5.333, 2.425, 21.931], [-7.576, 1.066, 21.931], [-9.819, -0.293, 21.931], [-12.062, -1.652, 21.931], [-9.819, 2.425, 21.931], [-12.062, 1.066, 21.931], [-14.305, -0.293, 21.931], [-14.305, 2.425, 21.931], [-6.081, -1.652, 24.197], [-6.081, 1.066, 24.197], [-8.324, -0.293, 24.197], [-10.566, -1.652, 24.197], [-8.324, 2.425, 24.197], [-10.566, 1.066, 24.197], [-12.81, -0.293, 24.197], [-15.052, -1.652, 24.197], [-12.81, 2.425, 24.197], [-15.052, 1.066, 24.197], [-3.838, -0.293, 24.197], [-3.838, 2.425, 24.197]]}, "run_times": ["search of a film's placings with PET-MAD (108 atoms): 160 s on 16 vCPUs (AMD EPYC).", "r²SCAN+rVV10 relaxation of a slab, 5 runs (48 to 108 atoms): 60 to 510 s each on 16 vCPUs (AMD EPYC).", "r²SCAN+rVV10 levels of a slab (108 atoms): 75 s on 16 vCPUs (AMD EPYC)."]}